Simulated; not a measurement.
{"formula": "KRuTeO6", "space_group": "P312", "property": "effective masses", "method": {"name": "r²SCAN without spin–orbit coupling or phonons, as the bare bands' conductivity masses, averaged over each edge's carriers at 300 K", "program": "The DFT code and BoltzTraP2 26.3.1", "known_error": "We have no test on magnets or on bands as narrow as its holes', whose masses depend strongly on the functional, and whose real carriers often hop as small polarons."}, "notes": ["A carrier's mass is the harmonic mean over directions.", "The distance to the next band is the least at one k-point, among the states within 0.1 eV of the edge.", "The masses are averaged over magnetic domains.", "Spin–orbit coupling on its heavy atoms can change the masses markedly.", "The moments are held in their order, which a real crystal may have lost at 300 K. Another order, even of nearly the same energy, can halve or double a heavy mass.", "Values are capped at 50 mₑ. A heavier mass is only rough, and the interpolation's noise can make it far too light.", "The remaining notes are on the crystal's structure and ground state.", "The magnetic orders were compared without spin–orbit coupling, which is strong on Ru, and can change which is lowest.", "r²SCAN can choose the wrong magnetic order, or give one to a crystal that really has none."], "caution": "Some of these results are doubtful; see the notes after them.", "values": {"electron_mass_mₑ": 2.8, "electron_masses_by_direction_mₑ": {"in the ab plane": 1.8, "along c": "over 50"}, "electron_density_of_states_mass_mₑ": 6.8, "effective_density_of_conduction_states_at_300_K_per_cm3": 4.5e+20, "distance_to_the_next_conduction_band_of_its_spin_eV": 0.45, "hole_mass_mₑ": 11, "hole_masses_by_direction_mₑ": {"in the ab plane": 7.7, "along c": "over 50"}, "hole_density_of_states_mass_mₑ": 11, "effective_density_of_valence_states_at_300_K_per_cm3": 8.8e+20, "distance_to_the_next_valence_band_of_its_spin_eV": 0.11}, "structure": {"cell": {"a": 5.19, "c": 5.983}, "sites": [["K", "1a", 0, 0, 0], ["Ru", "1d", "1/3", "2/3", 0.5], ["Te", "1f", "2/3", "1/3", 0.5], ["O", "6l", 0.3793, 0.0019, 0.6799]], "relaxed_in": "r²SCAN", "starting_structure": "a calculated one from the Alexandria database"}, "ground_state": {"method": "r²SCAN", "program": "dft", "energy_above_hull_meV_per_atom": 0, "magnetic_order": "antiferromagnetic"}, "notes_on_the_results": {"notes": ["Electrons: 1.84 mₑ in the ab plane and 510 along c, with a harmonic mean of 2.76. Their density-of-states mass, with all bands and valleys, is 6.83 mₑ. At the edge's own wavevector, the next band of its spin lies 0.55 eV higher. Among the states within 0.1 eV of the edge, that vertical distance falls to about 0.45 eV.", "Holes: 7.71 mₑ in the ab plane and 270 along c, with a harmonic mean of 11.4. Their density-of-states mass, with all bands and valleys, is 10.7 mₑ. At the edge's own wavevector, the next band of its spin lies 0.20 eV lower. Among the states within 0.1 eV of the edge, that vertical distance falls to about 0.11 eV.", "The gap of these bands, 1.06 eV, is well under HSE06's, 2.38, so their edges may be other states than the real ones, or have other shapes.", "The magnetic cell is twice as large as the crystal's primitive cell. That folds the bands, so the next band can be the same one, brought from another wavevector.", "The remaining notes are on the crystal's structure and ground state.", "A non-collinear magnetic order, of which none was calculated, is likely to be lower.", "Without a U, the gap in r²SCAN of a compound with moments on an open d shell can be several times too narrow."]}, "run_times": {"this_property": ["r²SCAN single point with band energies, 6 runs (18 atoms, 147 k-points, spin-polarised): from 24 s (bands at 1 k-point) to 5.5 min (bands at 320 k-points) on 16 vCPUs, summing to 13 min.", "BoltzTraP2, band interpolation and Boltzmann transport (18 atoms, 8 bands, 534 irreducible k-points): 5 s on 4 vCPUs (AMD EPYC).", "Together these used 3.5 vCPU-hours."]}}